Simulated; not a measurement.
{"formula": "BaMoF7", "space_group": "P2_1/m", "property": "phonon spectrum", "method": {"name": "harmonic phonons by finite displacements in r²SCAN+U", "program": "Our DFT code for the forces and phonopy 4.13 for the interpolation, with our own scripts for the force constants and sums", "known_error": "In our tests of r²SCAN, 11 of 136 crystals with a measured structure had an imaginary mode, and in 7 crystals whose lowest mode was at 20i to 73i cm⁻¹, VASP's lay within 9 cm⁻¹ of it."}, "notes": ["The force constants are from frozen waves at 8 distinct wavevectors, on a superlattice that is at least 10 Å across.", "The LO–TO splitting is from Born charges and ε∞ found by perturbation theory in our DFT code with PBEsol+U, on the crystal as relaxed in PBEsol+U, with a U of 4.38 eV on Mo, so the longitudinal modes and the highest frequency are less sure than the rest.", "The optical frequencies at Γ are without the shift of the longitudinal modes.", "The zone's boundary is listed only where a wave doubles the cell.", "The dispersion's lines are in the reciprocal axes of the conventional cell, and run from Γ up to the wave that doubles the primitive cell. A point with * is interpolated, which is least sure for the lowest branches, and can make a real mode imaginary. At ζ = 0 the longitudinal modes have their shift for that direction.", "A negative frequency is an imaginary one.", "Wavevectors q are in the reciprocal axes of the conventional cell.", "The remaining notes are on the crystal's structure and ground state.", "The gap in r²SCAN+U may be too narrow, but a U on Mo or W can also open a gap in a crystal that is really a metal.", "r²SCAN+U can choose the wrong magnetic order, or give one to a crystal that really has none.", "A U can give moments to a compound with one d electron that really has none, as it does the metal SrVO₃, and VO₂, whose ions really pair."], "caution": "Some of these results are doubtful; see the notes after them.", "structure": {"cell": {"a": 5.006, "b": 7.483, "c": 6.909, "beta": 94.16}, "sites": [["Ba", "2e", 0.0351, 0.25, 0.3015], ["Mo", "2e", 0.4556, 0.25, 0.776], ["F", "2e", 0.1513, 0.25, 0.9329], ["F", "2e", 0.5789, 0.25, 0.5125], ["F", "2e", 0.6144, 0.25, 0.0428], ["F", "4f", 0.1984, 0.0802, 0.6439], ["F", "4f", 0.3272, 0.5408, 0.2062]], "relaxed_in": "r²SCAN+U (U = 2.7 eV on Mo)", "starting_structure": "a guess, made by putting other elements into another crystal's structure, and relaxing or resizing it with learned potentials"}, "values": {"has_imaginary_modes": true, "most_imaginary_frequency_cm-1": -68, "most_imaginary_at": "q = (1/2, 0, 1/2)", "highest_frequency_cm-1": 662, "optical_frequencies_at_gamma_cm-1": [-41, -36, 52, 61, 69, 72, 72, 72, 80, 87, 100, 103, 105, 113, 125, 132, 139, 150, 152, 199, 221, 249, 260, 271, 281, 295, 309, 314, 315, 325, 330, 332, 335, 344, 345, 385, 386, 414, 414, 418, 436, 470, 495, 521, 545, 557, 569, 574, 593, 632, 633], "highest_longitudinal_frequency_at_gamma_cm-1": 662, "frequencies_at_zone_boundary_cm-1": {"q = (1/2, 0, 1/2)": [-68, -38, 57, 60, 61, 72, 78, 79, 86, 88, 92, 97, 102, 108, 110, 114, 118, 126, 128, 133, 138, 142, 194, 220, 247, 254, 270, 271, 304, 304, 314, 321, 330, 336, 339, 341, 345, 347, 380, 387, 414, 415, 444, 462, 462, 480, 535, 542, 568, 572, 593, 609, 633, 635], "q = (1/2, 0, 0)": [-62, -46, 52, 56, 68, 69, 76, 77, 81, 84, 92, 101, 106, 115, 116, 116, 122, 129, 133, 134, 143, 145, 201, 216, 243, 253, 268, 272, 299, 307, 319, 319, 328, 329, 331, 340, 342, 347, 384, 385, 414, 427, 428, 444, 480, 485, 524, 530, 565, 576, 582, 620, 632, 660], "q = (1/2, 1/2, 0)": [-52, -52, 60, 60, 62, 62, 68, 68, 84, 84, 96, 96, 105, 105, 118, 118, 124, 124, 133, 133, 139, 139, 218, 218, 244, 244, 272, 272, 305, 305, 319, 319, 326, 326, 338, 338, 345, 345, 383, 383, 418, 418, 436, 436, 486, 486, 525, 525, 578, 578, 604, 604, 633, 633], "q = (1/2, 1/2, 1/2)": [-52, -52, 48, 48, 60, 60, 72, 72, 85, 85, 91, 91, 101, 101, 116, 116, 125, 125, 129, 129, 142, 142, 211, 211, 246, 246, 273, 273, 303, 303, 318, 318, 334, 334, 340, 340, 347, 347, 384, 384, 413, 413, 453, 453, 475, 475, 531, 531, 579, 579, 595, 595, 631, 631], "q = (0, 0, 1/2)": [-48, -39, 43, 51, 51, 58, 61, 76, 82, 87, 88, 90, 97, 101, 106, 106, 125, 126, 131, 134, 139, 152, 193, 227, 251, 261, 274, 274, 299, 303, 310, 317, 321, 328, 332, 342, 342, 348, 383, 389, 414, 419, 420, 437, 467, 474, 554, 554, 578, 582, 590, 626, 635, 636], "q = (0, 1/2, 1/2)": [-28, -28, 47, 47, 66, 66, 75, 75, 78, 78, 87, 87, 96, 96, 110, 110, 126, 126, 133, 133, 151, 151, 214, 214, 253, 253, 276, 276, 297, 297, 314, 314, 323, 323, 336, 336, 344, 344, 385, 385, 419, 419, 428, 428, 468, 468, 538, 538, 560, 560, 631, 631, 646, 646], "q = (0, 1/2, 0)": [-28, -28, 41, 41, 51, 51, 58, 58, 78, 78, 88, 88, 95, 95, 110, 110, 118, 118, 132, 132, 151, 151, 228, 228, 251, 251, 278, 278, 303, 303, 313, 313, 326, 326, 335, 335, 345, 345, 385, 385, 417, 417, 430, 430, 478, 478, 533, 533, 562, 562, 628, 628, 640, 640]}, "dispersion_cm-1": {"(ζ, 0, 0)": {"ζ = 0": [-41, -36, 0, 0, 0, 52, 61, 69, 71, 72, 73, 80, 87, 103, 105, 113, 125, 132, 138, 144, 152, 153, 199, 221, 249, 260, 271, 283, 295, 312, 313, 315, 325, 330, 332, 339, 344, 345, 386, 388, 414, 416, 418, 436, 470, 501, 536, 545, 557, 569, 593, 618, 633, 661], "ζ = 1/4*": [-52, -39, 38, 40, 50, 52, 67, 77, 78, 81, 86, 88, 91, 104, 109, 119, 120, 133, 138, 140, 149, 150, 200, 218, 246, 256, 269, 276, 298, 309, 316, 317, 327, 330, 331, 340, 342, 346, 385, 387, 414, 415, 428, 440, 471, 497, 528, 540, 567, 569, 584, 619, 633, 660], "ζ = 1/2": [-62, -46, 52, 56, 68, 69, 76, 77, 81, 84, 92, 101, 106, 115, 116, 116, 122, 129, 133, 134, 143, 145, 201, 216, 243, 253, 268, 272, 299, 307, 319, 319, 328, 329, 331, 340, 342, 347, 384, 385, 414, 427, 428, 444, 480, 485, 524, 530, 565, 576, 582, 620, 632, 660]}, "(0, ζ, 0)": {"ζ = 0": [-41, -36, 0, 0, 0, 52, 61, 69, 71, 72, 80, 87, 89, 100, 103, 106, 113, 125, 139, 150, 152, 157, 221, 233, 249, 260, 271, 281, 295, 309, 314, 315, 325, 330, 332, 335, 344, 345, 385, 386, 414, 418, 426, 436, 470, 495, 521, 545, 557, 574, 593, 632, 633, 655], "ζ = 1/4*": [-34, -33, 20, 29, 49, 50, 57, 66, 69, 70, 86, 91, 96, 99, 101, 109, 112, 122, 136, 148, 150, 153, 223, 232, 250, 256, 274, 280, 298, 308, 313, 314, 325, 328, 334, 335, 345, 345, 385, 386, 415, 418, 427, 434, 472, 488, 524, 542, 558, 567, 610, 632, 633, 651], "ζ = 1/2": [-28, -28, 41, 41, 51, 51, 58, 58, 78, 78, 88, 88, 95, 95, 110, 110, 118, 118, 132, 132, 151, 151, 228, 228, 251, 251, 278, 278, 303, 303, 313, 313, 326, 326, 335, 335, 345, 345, 385, 385, 417, 417, 430, 430, 478, 478, 533, 533, 562, 562, 628, 628, 640, 640]}, "(0, 0, ζ)": {"ζ = 0": [-41, -36, 0, 0, 0, 52, 61, 69, 71, 72, 80, 80, 87, 101, 103, 105, 113, 125, 132, 140, 152, 188, 199, 221, 249, 260, 271, 281, 295, 311, 313, 315, 325, 331, 332, 344, 345, 345, 385, 386, 414, 414, 418, 436, 470, 495, 545, 557, 561, 569, 593, 626, 633, 640], "ζ = 1/4*": [-43, -40, 27, 30, 45, 58, 67, 68, 76, 82, 85, 86, 92, 98, 100, 106, 112, 125, 131, 136, 149, 175, 196, 225, 250, 261, 271, 279, 296, 308, 311, 316, 324, 328, 332, 343, 344, 347, 384, 388, 414, 416, 420, 437, 469, 482, 553, 556, 572, 574, 589, 626, 634, 639], "ζ = 1/2": [-48, -39, 43, 51, 51, 58, 61, 76, 82, 87, 88, 90, 97, 101, 106, 106, 125, 126, 131, 134, 139, 152, 193, 227, 251, 261, 274, 274, 299, 303, 310, 317, 321, 328, 332, 342, 342, 348, 383, 389, 414, 419, 420, 437, 467, 474, 554, 554, 578, 582, 590, 626, 635, 636]}}, "density_of_states": {"bin_width_cm-1": 40, "percent_of_modes": [1, 12, 14, 10, 1, 3, 7, 7, 11, 4, 6, 4, 1, 4, 5, 5, 1], "percent_imaginary": 3.7}, "mean_frequency_cm-1": null, "zero_point_energy_meV_per_atom": null, "vibrational_entropy_J_per_K_mol_atoms": null, "isochoric_heat_capacity_J_per_K_mol_atoms": null}, "ground_state": {"method": "r²SCAN+U", "program": "our DFT code", "energy_above_hull_meV_per_atom": 0, "magnetic_order": "ferromagnetic", "kind_of_order_is_decided_in_this_method": false}, "notes_on_the_results": {"notes": ["There are imaginary modes at 8 of the 8 wavevectors that were calculated. The lowest calculated mode is 68i cm⁻¹ at q = (1/2, 0, 1/2). It has 97% of its kinetic energy on F. F moves furthest. So the crystal would distort at 0 K, unless zero-point motion prevents it. Heat can make such a structure stable, which harmonic phonons can't show.", "The sums over the modes don't count as values, since they need every mode to be real. With every imaginary mode, which is 3.7% of all, taken as a real one of the same size, the sums over the zone give a mean frequency of 276 cm⁻¹, a zero-point energy of 51.3 meV per atom, and at 298 K an entropy of 27.3 and a heat capacity of 20.8 J/(K·mol of atoms). The lowest gap in the spectrum runs from 233 to 243 cm⁻¹.", "The forces are those of its calculated ferromagnetic order at 0 K.", "The remaining notes are on the crystal's structure and ground state.", "Learned potentials relaxed some other structures of this formula and put them higher, and DFT didn't calculate them, so one may still be lower.", "The magnetic order is undecided, since the lowest states are too close to rank with confidence.", "The gap depends on the order: in r²SCAN+U and on the same k-points, another state, with opposed spins and no net moment, has a gap that is 0.06 eV wider."]}, "run_times": {"this_property": ["Our DFT code, r²SCAN+U single point, 137 runs (spin-polarised): from 16 s (18 atoms, 96 k-points) to 94 s (36 atoms, 48 k-points) on 16 vCPUs (AMD EPYC), summing to 2.1 h.", "Our DFT code, PBEsol+U single point, 4 runs (18 atoms, spin-polarised): from 8 s (24 k-points, light settings) to 10 s (45 k-points) on 4 vCPUs (AMD EPYC), summing to 37 s.", "Our DFT code, PBEsol+U single point (18 atoms, 168 k-points, spin-polarised): 13 s on 16 vCPUs (AMD EPYC).", "Our DFT code, PBEsol+U search for the lowest filling of the orbitals, 2 runs (18 atoms, 12 k-points, spin-polarised, light settings): 7 to 62 s each on 4 vCPUs (AMD EPYC).", "Our DFT code, PBEsol+U relaxation (18 atoms, 45 k-points, spin-polarised, 7 steps): 15 s on 16 vCPUs (AMD EPYC).", "Our DFT code, PBEsol+U single point with band energies, 3 runs (18 atoms, 168 k-points, spin-polarised): from 15 s (bands at 9 k-points) to 31 s (bands at 88 k-points) on 16 vCPUs (AMD EPYC), summing to 62 s.", "Our DFT code, PBEsol+U DFPT permittivity and Born charges with their ground state (18 atoms, 60 k-points, further k-points of its own for the field's response, spin-polarised): 74 s on 16 vCPUs (AMD EPYC).", "phonopy, phonon spectrum and thermal properties from given force constants (18 atoms): 14 s on 4 vCPUs (Intel Xeon).", "phonopy, phonon density of states from given force constants (18 atoms): 4 s on 4 vCPUs (Intel Xeon).", "phonopy, phonon dispersion from given force constants (18 atoms): 2 s on 4 vCPUs (Intel Xeon).", "Together these used 35 vCPU-hours."]}}